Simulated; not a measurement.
{"formula": "LaMg5", "space_group": "P6/mmm", "property": "electric field gradients and quadrupole couplings", "method": {"name": "r²SCAN", "program": "dft", "known_error": "In our tests on 74 crystals, 83 quadrupole couplings of various elements lay typically 10% from the measured ones, and within 25% four times in five, though small ones can be far off."}, "notes": ["The gradients are for atoms at rest. Vzz is the tensor's principal value of largest size. A coupling is the size of eQVzz/h, for the isotope's tabulated quadrupole moment Q (Stone, IAEA, INDC(NDS)-0833, 2021). A site's number counts its element's sites in the structure's order."], "caution": "Some of these results are doubtful; see the notes after them.", "structure": {"cell": {"a": 6.056, "c": 4.962}, "sites": [["La", "1a", 0, 0, 0], ["Mg", "2c", "1/3", "2/3", 0], ["Mg", "3g", 0.5, 0, 0.5]], "relaxed_in": "r²SCAN", "starting_structure": "a calculated one from the Open Quantum Materials Database"}, "values": {"sites": {"La": {"Vzz_1e21_V_per_m2": -1.84, "asymmetry": 0.0, "Vzz_axis": "along c", "isotope": "139La", "quadrupole_coupling_size_MHz": 9.16, "highest_NQR_line_MHz": 1.96}, "Mg1": {"Vzz_1e21_V_per_m2": -0.6, "asymmetry": 0.0, "isotope": "25Mg", "quadrupole_coupling_size_MHz": 2.87, "highest_NQR_line_MHz": 0.861}, "Mg2": {"Vzz_1e21_V_per_m2": 0.29, "asymmetry": 0.72, "isotope": "25Mg", "quadrupole_coupling_size_MHz": 1.38, "highest_NQR_line_MHz": 0.381}}}, "ground_state": {"method": "r²SCAN", "program": "dft", "energy_above_hull_meV_per_atom": 35, "magnetic_order": "none"}, "notes_on_the_results": {"notes": ["At Mg1 and Mg2, a coarser mesh of k-points may change the gradient by up to a quarter, or by 0.04 × 10²¹ V/m² where it is small.", "The remaining notes are on the crystal's structure and ground state.", "The crystal's relaxation began in space group P-62m with 6 atoms in the primitive cell, and ended within 0.03 Å of the higher symmetry of space group P6/mmm."]}, "run_times": {"this_property": ["r²SCAN single point with electric field gradients (6 atoms, 3,332 k-points): 9 s on 16 vCPUs (Intel Xeon).", "r²SCAN single point with electric field gradients (6 atoms, 1,573 k-points): 10 s on 4 vCPUs (AMD EPYC).", "Together these used 3.1 vCPU-minutes."]}}